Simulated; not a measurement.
{"formula": "CsYCuCl5", "space_group": "C2/c", "property": "band gap", "method": {"name": "HSE06, without phonons or spin–orbit coupling, but for the values that name the coupling", "program": "dft", "known_error": "In our tests on 80 compounds of Cu or Ag, HSE06 missed the measured gap by 0.35 eV on average, and was usually too narrow."}, "notes": ["The remaining notes are on the crystal's structure and ground state.", "r²SCAN binds monovalent Cu in halides too weakly against divalent Cu and the metal, by 0.3 to 0.5 eV for each Cu atom in our tests against measurement. So it makes the real CuCl, CuBr and CuI unstable, and halides with less Cu too stable."], "structure": {"cell": {"a": 8.774, "b": 11.744, "c": 9.87, "beta": 110.73}, "sites": [["Cs", "4e", 0, 0.3543, 0.25], ["Y", "4a", 0, 0, 0], ["Cu", "4e", 0, 0.6892, 0.25], ["Cl", "4e", 0, 0.072, 0.25], ["Cl", "8f", 0.1018, 0.2045, 0.6034], ["Cl", "8f", 0.2001, 0.4172, 0.9298]], "relaxed_in": "r²SCAN+rVV10", "starting_structure": "a calculated one from the Alexandria database"}, "values": {"band_gap_eV": 3.89, "gap_type": "direct", "valence_top_at": "Γ", "conduction_bottom_at": "Γ", "least_direct_gap_eV": 3.89, "band_gap_with_spin_orbit_eV": 3.83}, "ground_state": {"method": "r²SCAN+rVV10", "program": "dft", "energy_above_hull_meV_per_atom": 67, "band_gap_eV": 2.43, "magnetic_order": "none"}, "notes_on_the_results": {"notes": ["The gap with spin–orbit coupling is HSE06's, less the 0.06 eV that the coupling takes from the gap in r²SCAN on this structure."]}, "run_times": {"this_property": ["HSE06 single point with band energies (16 atoms, 24 k-points, bands at 2 k-points): 44 s on 16 vCPUs (Intel Xeon).", "r²SCAN single point (16 atoms, 24 k-points): 14 s on 4 vCPUs (Intel Xeon).", "r²SCAN single point (16 atoms, 100 k-points): 12 s on 16 vCPUs (Intel Xeon).", "r²SCAN single point with band energies (16 atoms, 24 k-points, bands at 55 k-points): 20 s on 16 vCPUs (Intel Xeon).", "r²SCAN single point with band energies (16 atoms, 24 k-points, bands at 13 k-points): 29 s on 4 vCPUs (Intel Xeon).", "r²SCAN+SOC single point with band energies (16 atoms, 24 k-points, with a search for the band edges over many further k-points): 26 s on 16 vCPUs (Intel Xeon).", "Together these used 30 vCPU-minutes.", "Of these, the runs added for a study of the band edges with spin–orbit coupling (methods run: r²SCAN, r²SCAN+SOC) used 18 vCPU-minutes.", "A calculation may also rest on runs that weren't added for it."]}}